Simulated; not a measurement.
{"film": "amorphous In–Zn oxide (In:Zn = 2:1)", "defect": "one added H", "method": "Plane-wave PAW DFT in VASP 6.6.1, with the potentials In_d, Ga_d_GW, Zn, O and H, at 450 eV, in a periodic amorphous cell of about 72 metal atoms, made self-consistent at the one k-point (¼, ¼, ¼). Each run begins with a rough one in PBEsol, which in a charged cell gives a BRMIX warning, as it starts from neutral atoms. Every run is a single point at a structure that r²SCAN relaxed in our DFT code, in a cell that a learned potential had quenched. A defect's structure is a minimum from a search about one site. It needn't be the lowest there, nor its charge the stable one. The cell has one defect for about 100 O, and a uniform background cancels any charge. Its O are matched to the perfect film's by the least movement, which also names any vacant site, and a distance from the defect is from the nearest of that site and its H. r²SCAN and LAK are meta-GGAs, and HSE06 is a screened hybrid. A shift is a core electron's binding energy, as XPS sees it, less its element's mean in the perfect cell. An initial-state shift has no hole, and is that of the depth of r²SCAN's 1s level, for the metals too. A shift with the hole comes from the cost in total energy of taking an electron from one atom's O 1s, In 3d, Ga 2p or Zn 2p shell and out of the cell, while the valence electrons relax, without spin, and the atoms and the other core electrons are held. That cost less the 1s level's depth is set against its mean over eight O, or two atoms of that metal, drawn at random from the perfect cell, and the difference is added to the initial-state shift. A defect's cell is aligned with the perfect one on the levels of the half of the atoms that lie furthest from the defect. The atoms described are any hydroxyl's O, the nearest metal to any H on metal and, where electrons are trapped, the nearby metal or pair of metals whose spheres gain most s electrons in r²SCAN. Beside an H, those must also match the metals that hold the electrons in our DFT code. If that leaves no O or no metal, the most changed one is added, which is that within 4 Å whose 1s level the defect moves most, up or down. In, Ga and Zn count as bonded to O within 2.65, 2.35 and 2.5 Å, and to H within 2.45, 2.2 and 2.25, and H to O within 1.3.", "film's_making": "The film is modelled by 8 cubic, periodic and stoichiometric cells of 168 atoms, with no surface and no hydrogen of their own. A learned potential cooled each from a melt, at 30 K/ps from 1,900 to 700 K, at no pressure. Most compositions were cooled more slowly, but those like this one then tend to crystallise. r²SCAN relaxed the cells to zero pressure, though a cube keeps a shear stress of about 1 GPa, and aged them: it put a vacancy (neutral, and +2) or a proton at each O, or a hydride beside each metal atom, relaxed, undid that and relaxed again, and kept any form that was over 0.04 eV lower with no O–O or metal–metal bond. A wider search can still find lower ones. A sputtered or ALD film isn't made so, and its structure may differ.", "known_errors": "An initial-state shift can have the wrong sign beside a defect: in our first 450 or so defects, r²SCAN's hole added 0.4 to 1.0 eV at a hydroxyl, and took 0.3 to 1.0 eV from a metal with trapped electrons, 0.2 ± 0.1 from a hydride's metal and 0.1 ± 0.2 from an O beside a vacancy. Beside a charged defect that was alone, with no free carriers, the shifts would be roughly 0.2 eV higher for each positive charge and lower for each negative one, which can be 100% of them, and that isn't added. The few drawn atoms leave the zero of the shifts with a hole unsure by about 0.04 eV, or 8% of a shift of 0.5 eV. In five defects' cells, a cutoff of 600 eV or four k-points moved r²SCAN's shifts by at most 0.01 eV, or 2% of their mean size. Between gases, such shifts were within about 5% of those of PySCF with all electrons, though each metal had only two or three gases. No larger cell was tried, and no second code has repeated a film.", "lab_check": "Against hydroxyls' measured O 1s shifts in eight crystalline hydroxides and oxyhydroxides, r²SCAN's were 14% (0.16 eV) off on average, mostly too small, which passes our bar of 25%. LAK's and HSE06's were 12% off. In amorphous InGaZnO₄, ZnGa₂O₄ and ZnAl₂O₄, seven separations of O 1s from a metal's line, less the same in that metal's own oxide, were 92% (0.23 eV) off in r²SCAN, which misses that bar, though the sources themselves scatter by 0.1 to 0.3 eV. The shifts of metal–metal bonds in GaSe and InSe had the right sign and were 33% too small, but are too few for a test. No shift at a vacancy or a hydride was checked.", "series": "XPS shifts: added H atoms in amorphous In–Zn oxide (In:Zn = 2:1)", "cell": {"name": "cell 3, site 115", "atoms_with_no_defect": "In48 Zn24 O96", "side_Å": 13.03, "film's_density_g/cm³": 6.48}, "charge": "−1", "hydrogen_is": "a hydroxyl", "atoms_within_4_Å_of_the_defect_or_described_below,_by_their_numbers_in_this_cell,_xyz_in_Å": "H 168: 0.00 0.00 0.00; O 82: 0.80 -0.55 0.22; O 75: -1.36 0.78 -0.74; Zn 58: 0.18 -2.27 -0.74; In 2: 0.79 -1.53 2.17; In 36: -0.36 2.21 -1.88; In 30: -0.49 1.52 2.54; O 160: -0.96 -0.61 2.85; O 123: 0.59 2.77 1.25; In 33: 2.42 1.65 1.15; O 72: -1.63 -2.41 -1.27; In 3: -2.40 -0.60 -2.01; O 145: 1.48 0.63 2.92; O 84: -0.29 -3.23 1.02; Zn 53: 2.05 1.41 -2.43; O 134: -2.43 1.64 1.99; In 12: -3.21 1.52 0.09; Zn 70: -2.20 -2.79 0.76; O 148: -3.42 -1.22 0.75; Zn 65: -2.87 -0.29 2.34; O 76: 1.75 -2.99 -1.44; O 115: 3.02 2.47 -0.85", "about_this_form": ["Its H is bonded as at charge +1, and metals nearby trap the two further electrons. Except in Ga-rich films with no In, such forms nearly always lie over their site's form at +1 in HSE06, even with the Fermi level at the conduction edge."], "atoms": [{"line": "O 1s of atom 82", "is": "a hydroxyl's O", "neighbours_(and_how_many_O_each_metal_has)": "Zn at 2.06 Å (4 O), In at 2.19 Å (6 O); H at 0.995 Å", "from_the_defect_Å": 1.0, "in_the_perfect_film": "Zn at 1.94 Å (4 O), In at 2.11 Å (6 O), In at 2.15 Å (5 O)", "moved_from_there_Å": 0.49, "initial-state_shift_in_r²SCAN_eV": 0.54, "of_which_the_change_from_the_perfect_film_eV": 0.95, "shift_with_the_hole_eV": {"r²SCAN": 1.12, "LAK": 1.28, "HSE06": 1.12}}, {"line": "In 3d of atom 36", "is": "a metal with a share of the trapped electrons", "neighbours": "O at 2.08, 2.09 and 2.28 Å; nearest metal Zn at 2.60 Å", "from_the_defect_Å": 2.93, "in_the_perfect_film": "O at 2.05, 2.07, 2.15, 2.20 and 2.23 Å; nearest metal In at 3.18 Å", "moved_from_there_Å": 0.69, "s_electrons_gained_in_r²SCAN": 0.18, "initial-state_shift_in_r²SCAN_eV": 0.35, "of_which_the_change_from_the_perfect_film_eV": 0.45, "shift_with_the_hole_eV": {"r²SCAN": -0.16, "LAK": -0.17, "HSE06": -0.17}}, {"line": "Zn 2p of atom 53", "is": "a metal with a share of the trapped electrons", "neighbours": "O at 1.95, 1.99 and 2.13 Å; nearest metal In at 2.60 Å", "from_the_defect_Å": 3.48, "in_the_perfect_film": "O at 1.91, 1.93, 1.93 and 2.22 Å; nearest metal Zn at 2.91 Å", "moved_from_there_Å": 0.35, "s_electrons_gained_in_r²SCAN": 0.05, "initial-state_shift_in_r²SCAN_eV": 0.78, "of_which_the_change_from_the_perfect_film_eV": 0.26, "shift_with_the_hole_eV": {"r²SCAN": 0.31, "LAK": 0.26, "HSE06": 0.27}}], "other_atoms_within_4_Å": {"columns": "the atom (and its neighbours), its distance from the defect in Å, its initial-state shift in r²SCAN, and the change in that from the perfect film, in eV", "rows": ["O 75 (In3) 1.73 -0.08 0.32", "Zn 58 (4 O) 2.39 0.10 0.09", "In 2 (6 O) 2.77 0.01 0.28", "In 30 (5 O) 3.00 0.03 0.33", "O 160 (In3Zn) 3.07 -0.09 0.14", "O 123 (In2Zn) 3.10 0.13 0.27", "In 33 (5 O) 3.14 0.22 -0.23", "O 72 (InZn3) 3.18 0.25 0.09", "In 3 (5 O) 3.19 -0.29 0.13", "O 145 (In4) 3.34 -0.01 -0.08", "O 84 (In2Zn2) 3.40 0.26 0.14", "O 134 (In2Zn) 3.54 -0.65 0.32", "In 12 (5 O) 3.55 -0.66 0.12", "Zn 70 (4 O) 3.64 0.11 0.10", "O 148 (InZn2) 3.71 -0.19 0.06", "Zn 65 (4 O) 3.72 -0.28 0.18", "O 76 (Zn4) 3.75 0.14 0.16", "O 115 (In3Zn) 3.99 0.48 -0.28"]}, "initial-state_shifts_in_r²SCAN_of_the_cell's_95_O_other_than_a_hydroxyl's": {"mean_change_from_the_perfect_film_of_the_10_within_4_Å_eV": 0.11, "greatest_eV": {"here": 0.89, "at_the_same_sites_in_the_perfect_film": 0.76}, "number_over_+0.8_eV": {"here": 2, "at_the_same_sites_in_the_perfect_film": 0}}, "rough_addition_to_the_shifts_beside_the_defect_if_it_were_alone,_with_no_background_or_free_carriers,_as_a_point_charge_in_the_film's_calculated_static_permittivity_eV": -0.18, "mean_seconds_for_one_hole_on_16_vCPUs,_with_the_last_two_starting_from_r²SCAN's_orbitals": {"the start in PBEsol": 238, "r²SCAN": 439, "LAK": 528, "HSE06": 2373}, "run_times": ["r²SCAN ground state, with core levels and field gradients, in VASP, 2 runs (168 to 169 atoms): 726 to 779 s each on 16 vCPUs (AMD EPYC, Intel Xeon).", "single points with a core hole in r²SCAN, then LAK, then HSE06, in VASP, 3 runs (169 atoms): 3,199 to 4,081 s each on 16 vCPUs (AMD EPYC, Intel Xeon).", "LAK ground state, with core levels and field gradients, in VASP (169 atoms): 953 s on 16 vCPUs (AMD EPYC).", "HSE06 ground state, with core levels and field gradients, in VASP (169 atoms): 2,539 s on 16 vCPUs (Intel Xeon)."]}